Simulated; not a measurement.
{"material": "amorphous La₈₀Ti₂₀ oxide", "nominal_atomic_percent": {"La": 30.77, "O": 61.54, "Ti": 7.69}, "how_its_cells_were_made": "The learned potential PET-MAD-S 1.6 cooled 6 melts of about 98 atoms (starting temperature 3600 to 4300 K) at 79 to 94 K/ps, with its pressure corrected to DFT's, to 45% of their starting temperature, and then to 300 K in a few ps. VASP, in r²SCAN+rVV10 without spin, then relaxed each glass's atoms and volume at 0 K. Springs kept the hot anions from pairing. So fast a quench leaves more disorder than a real glass has, and the composition may really crystallise or unmix.", "cell": "Number 6 of 6. One cell's values scatter about the glass's.", "atoms_in_the_cell": {"La": 30, "O": 59, "Ti": 7}, "structure": {"method": "A learned potential's quench, last relaxed in r²SCAN+rVV10 by our DFT code.", "cubic_cell_side_angstrom": 11.473, "positions_angstrom": {"La": [[3.36, 1.96, 4.06], [11.05, 11.06, 9.74], [4.63, 5.9, 5.27], [1.0, 11.35, 5.74], [9.29, 5.79, 5.73], [7.17, 7.52, 2.92], [2.31, 5.64, 2.7], [6.99, 7.52, 8.96], [3.72, 5.73, 8.97], [9.36, 9.54, 6.27], [9.33, 9.19, 0.43], [5.71, 9.65, 0.15], [3.38, 9.38, 3.43], [5.45, 9.41, 6.22], [5.01, 2.02, 0.48], [4.32, 2.28, 8.15], [7.32, 11.43, 8.91], [0.33, 0.71, 2.16], [9.95, 5.19, 0.68], [7.22, 4.1, 9.87], [1.21, 4.06, 6.11], [11.07, 8.18, 3.36], [8.33, 11.44, 3.24], [1.63, 7.99, 11.22], [1.75, 7.64, 6.5], [1.76, 3.56, 11.09], [10.61, 6.64, 8.99], [3.41, 10.09, 8.63], [6.86, 3.57, 3.04], [9.33, 1.81, 6.33]], "O": [[6.97, 4.92, 5.14], [6.86, 1.69, 10.41], [0.71, 2.41, 3.93], [7.4, 9.63, 1.92], [0.09, 9.09, 5.58], [9.66, 1.51, 1.89], [1.65, 7.96, 2.08], [5.68, 6.01, 10.22], [2.5, 1.77, 6.66], [2.94, 4.28, 4.43], [8.88, 7.57, 7.52], [0.46, 5.71, 10.76], [5.27, 7.26, 7.21], [11.4, 2.18, 7.27], [5.23, 2.66, 5.72], [1.94, 11.18, 3.66], [0.41, 4.02, 1.7], [3.04, 9.67, 6.12], [7.54, 1.82, 4.65], [0.16, 5.57, 3.92], [11.03, 8.66, 10.17], [7.38, 10.85, 5.93], [9.02, 3.24, 11.18], [2.8, 7.24, 4.43], [9.11, 0.15, 10.98], [3.35, 5.76, 0.42], [5.17, 0.24, 7.32], [5.26, 5.71, 2.66], [8.32, 4.34, 7.43], [5.44, 8.3, 4.22], [2.4, 1.56, 0.96], [1.1, 10.65, 0.26], [10.28, 3.71, 5.24], [8.92, 7.91, 4.54], [2.35, 7.79, 8.84], [5.04, 0.07, 4.56], [4.18, 3.47, 10.29], [3.63, 0.57, 10.1], [5.66, 9.58, 8.86], [3.4, 9.5, 10.93], [6.41, 4.31, 0.69], [2.9, 5.59, 6.85], [9.48, 11.25, 7.99], [9.52, 7.29, 1.72], [10.15, 0.09, 4.99], [4.16, 11.02, 1.43], [8.72, 6.0, 10.16], [5.83, 7.54, 0.89], [1.32, 11.33, 8.19], [9.25, 4.39, 2.82], [7.7, 9.32, 10.34], [7.12, 2.0, 7.39], [5.57, 4.38, 7.81], [2.07, 3.49, 8.63], [10.34, 10.17, 2.37], [0.57, 1.75, 10.06], [4.74, 2.81, 2.58], [7.11, 1.43, 1.63], [11.4, 5.99, 6.9]], "Ti": [[5.21, 5.79, 0.73], [8.51, 1.63, 0.39], [6.77, 3.75, 6.63], [2.82, 11.32, 0.17], [10.95, 3.89, 3.44], [6.1, 0.94, 5.71], [1.26, 1.82, 8.34]]}}, "density": {"method": "The volume that VASP's r²SCAN+rVV10 gave after the learned potential's quench.", "known_error": "It was 4% from the measured density (root mean square) in 45 oxide glasses and dense films.", "g_per_cm3": 5.99}, "thermal_conductivity": {"method": "Calculated by the harmonic theory of Allen and Feldman, in r²SCAN+rVV10 without spin, by our plane-wave PAW DFT code. That relaxed the cell's atoms again at its volume, to 0.003 eV/Å, and found its force constants by perturbation theory, at 500 eV and Γ. They were interpolated to 4×4×4 wavevectors, with the long-ranged forces of the Born charges. A mode's diffusivity sums its couplings to the others by the heat flux, and we gave that sum's delta function a Gaussian's standard deviation of 0.89 meV, which is four spacings of the lower half of the modes. The modes have Bose–Einstein statistics, and the structure is frozen at every temperature. Anharmonicity, the long free paths of sound waves, any electrons' heat and a film's interfaces are left out.", "known_error": "It usually reads low, and it failed its check on films. For about 55 bulk oxide glasses at room temperature, it gave a median 0.8 of the measured value, and 0.65 to 1.1 for eight in ten. About a quarter of those were measured as diffusivities, which we multiplied by our own heat capacities. For 19 oxide and nitride films the median was 0.8 too, but that range was 0.5 to 1.6, and it predicted the changes between one laboratory's films no better than assuming none. In–Zn and In–Ga–Zn oxides read 0.45 to 0.75, and no oxide of Hf or Zr could be checked. Other temperatures are nearly unchecked, and the cold values can be much lower still, as Si₃N₄'s was at 100 K.", "cautions": ["Some of these results are doubtful; see the notes after them."], "at_300_k_w_per_m_k": 0.78, "along_x_y_and_z_at_300_k_w_per_m_k": [0.774, 0.749, 0.816], "by_temperature_w_per_m_k": {"100 K": 0.443, "150 K": 0.583, "200 K": 0.676, "250 K": 0.738, "300 K": 0.78, "400 K": 0.829, "500 K": 0.856, "600 K": 0.871}, "notes_on_the_results": {"cautions": ["In this cell, the Bragg reflections are near or over our limit for a glass, so there may be some crystalline order."]}}, "dielectric_response": {"method": "Perturbation theory in r²SCAN+rVV10 by our DFT code, on a shifted 2×2×2 mesh, with the ions' part from the harmonic modes at Γ. One soft mode can dominate that part in a cell.", "known_error": "These weren't themselves checked against measurements. In 356 oxide cells both constants were a median 2% above those of a method in VASP, whose static constant erred by about 25% against measured oxides. That one was 1.6 to 1.8 times too high for five of nine films with much La or Zr, and only 0.4 to 0.6 of the four highest measured constants, those of Nb₂O₅, SrTa₂O₆, LaLuO₃ and a bismuth borate.", "electronic_dielectric_constant": 4.44, "static_dielectric_constant": 26.8, "mean_born_charges_e": {"La": 4.15, "O": -2.62, "Ti": 4.34}}, "run_times": ["r²SCAN+rVV10 relaxation, perturbation theory with a field and Allen–Feldman sums in our DFT code (96 atoms): 708 s on 16 vCPUs (AMD EPYC)."]}